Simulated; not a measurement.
{"formula": "Ti5S2", "space_group": "C2/c", "property": "relaxed structure and formation energy", "method": {"name": "r²SCAN", "program": "dft", "known_error": "On compounds other than oxides and halides in our tests, it missed measured formation enthalpies by 0.06 eV per atom and volumes by 1.6% on average. Its competing phases and elements may have used any of our builds. Put on one zero, their energies agreed within 0.13 meV per atom in nine of ten, but about one magnetic run in fifty ended in another state."}, "notes": ["A learned potential took the relaxation's first steps, and DFT finished it. No distortion of lower symmetry was looked for, except any that an order of spins or orbitals brings, so the crystal may be unstable against one.", "The hull is built from a list of measured and predicted phases of these elements, in the same method. Most of those were relaxed by a learned potential and then loosely by DFT, which in a few left the potential's cell as it was.", "In our tests the cohesive energies of 22 transition metals missed by 0.4 eV per atom on average, and a compound carries its elements' errors in proportion.", "The states at the Fermi level are averaged over about 0.1 eV.", "A label such as Ti1 counts that element's sites, in the structure's order.", "The formation energy is relative to ω-Ti (lower in r²SCAN than its usual form) and orthorhombic S₈.", "Our list of phases has no other structure of this formula, so none was compared."], "values": {"formation_energy_eV_per_atom": -0.967, "energy_above_hull_meV_per_atom": 77, "cohesive_energy_eV_per_atom": 5.16, "band_gap_eV": 0.0, "states_at_fermi_level_per_eV_per_atom": 0.78, "unenhanced_sommerfeld_coefficient_mJ_per_K2_per_mol_of_atoms": 1.84, "density_g_per_cm3": 4.72, "volume_Å3_per_atom": 15.26, "magnetic_order": "none", "dimensions_of_bonding": 3, "is_polar": false, "nearest_neighbours_Å": {"Ti–S": 2.37}, "neighbours": {"Ti1": "4 S (2 at 2.37 and 2 at 2.42 Å) and 10 Ti at 2.75 to 3.21 Å", "Ti2": "3 S (2 at 2.38 and 1 at 2.77 Å, the nearest two 141° apart) and 11 Ti at 2.81 to 3.27 Å", "Ti3": "3 S (1 at 2.48 and 2 at 2.51 Å) and 10 Ti at 2.75 to 3.29 Å", "S": "8 Ti at 2.37 to 2.77 Å"}, "lowest_mixture_of_other_formulas": [{"formula": "Ti3S", "space_group": "Cmcm", "share_of_atoms": 0.571, "formation_energy_eV_per_atom": -0.92, "structure_is_from": "Alexandria"}, {"formula": "Ti2S", "space_group": "Pnnm", "share_of_atoms": 0.429, "formation_energy_eV_per_atom": -1.209, "structure_is_from": "the Materials Project"}], "energy_above_that_mixture_meV_per_atom": 77}, "structure": {"cell": {"a": 12.721, "b": 5.626, "c": 6.013, "beta": 96.78}, "sites": [["Ti", "4e", 0, 0.0957, 0.25], ["Ti", "8f", 0.0938, 0.4077, 0.9316], ["Ti", "8f", 0.2173, 0.1177, 0.2873], ["S", "8f", 0.105, 0.2028, 0.5881]], "relaxed_in": "r²SCAN", "before_relaxation": {"source": "a calculated one from the Alexandria database", "space_group": "C2/c", "cell": {"a": 12.786, "b": 5.586, "c": 6.059, "beta": 96.68}, "sites": [["Ti", "4e", 0, 0.0968, 0.25], ["Ti", "8f", 0.0933, 0.4048, 0.9307], ["Ti", "8f", 0.2185, 0.1158, 0.2903], ["S", "8f", 0.1055, 0.2011, 0.5872]]}}, "notes_on_the_results": {"notes": ["Through its 4 S, Ti1 shares edges with 6 Ti, and corners with 16 Ti (Ti–S–Ti 70 to 142°). Through its 3 S, Ti2 shares edges with 3 Ti, and corners with 15 Ti (Ti–S–Ti 70 to 148°). Through its 3 S, Ti3 shares edges with 2 Ti, and corners with 17 Ti (Ti–S–Ti 72 to 148°).", "No lower state came from starting with parallel or opposed spins. The first, coarse run had moments, which died in the relaxation."]}, "run_times": {"relaxation_and_ground_state": ["The learned potential PET-MAD, first guess at the structure, which DFT may not use (14 atoms): 10 s on 4 vCPUs (Intel Xeon).", "r²SCAN single point, 4 runs (14 atoms): from 13 s (162 k-points, light settings) to 44 s (48 k-points, spin-polarised) on 4 vCPUs, summing to 1.9 min.", "r²SCAN single point, 6 runs (14 atoms, 162 k-points, spin-polarised, light settings): 12 to 48 s each on 16 vCPUs, summing to 2.3 min.", "r²SCAN single point (14 atoms, 162 k-points, spin-polarised, light settings): 3 s on one H100 GPU.", "r²SCAN relaxation (14 atoms, 192 k-points, spin-polarised, 7 steps): 5 s on one H100 GPU.", "r²SCAN relaxation (14 atoms, 192 k-points, spin-polarised, 7 steps): 2.0 min on 4 vCPUs (Intel Xeon 6975P-C).", "r²SCAN single point with band energies (14 atoms, 216 k-points, bands at 320 k-points): 30 s on 4 vCPUs (AMD EPYC 9R45).", "Together these used 55 vCPU-minutes and 8 s of an H100."]}}